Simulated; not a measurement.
{"formula": "LuSc2N3", "space_group": "P-3m1", "property": "band gap", "method": {"name": "HSE06, without phonons or spin–orbit coupling, but for the values that name the coupling", "program": "dft", "known_error": "In our tests on 27 semiconductors to which it gave under 1 eV, HSE06 missed the measured gap by 0.2 eV on average."}, "structure": {"cell": {"a": 3.24, "c": 7.928}, "sites": [["Lu", "1a", 0, 0, 0], ["Sc", "2d", "1/3", "2/3", 0.3376], ["N", "1b", 0, 0, 0.5], ["N", "2d", "1/3", "2/3", 0.8256]], "relaxed_in": "r²SCAN", "starting_structure": "a calculated one from the Open Quantum Materials Database"}, "values": {"band_gap_eV": 0.84, "gap_type": "indirect", "valence_top_at": "Γ", "conduction_bottom_at": "M", "least_direct_gap_eV": 1.8, "least_direct_gap_at": "M", "band_gap_with_spin_orbit_eV": 0.82}, "ground_state": {"method": "r²SCAN", "program": "dft", "energy_above_hull_meV_per_atom": 20, "band_gap_eV": 0.22, "magnetic_order": "none"}, "notes_on_the_results": {"notes": ["The gap with spin–orbit coupling is HSE06's, less the 0.02 eV that the coupling takes from the gap in r²SCAN on this structure."]}, "run_times": {"this_property": ["HSE06 single point with band energies (6 atoms, 243 k-points, bands at 1 k-point): 10 s on 16 vCPUs (Intel Xeon).", "r²SCAN+SOC single point with band energies (6 atoms, 243 k-points, with a search for the band edges over many further k-points): 11 s on 16 vCPUs (Intel Xeon).", "Together these used 5.6 vCPU-minutes.", "Of these, the runs added for a study of the band edges with spin–orbit coupling (methods run: r²SCAN+SOC) used 2.9 vCPU-minutes.", "A calculation may also rest on runs that weren't added for it."]}}